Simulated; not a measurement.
{"material": "amorphous C₄₄B₃₅Si₂₁ at 2.629 g/cm³", "nominal_atomic_percent": {"B": 35.0, "C": 44.0, "Si": 21.0}, "how_its_cells_were_made": "Learned potentials (NEPs) cooled 6 melts of about 100 atoms (starting temperature 3500 to 4000 K) at 8.4 to 130 K/ps, at the stated density. Of several coolings of each, the amorphous one of lowest energy was annealed by the learned potential PET-MAD. The amorphous ones were 5 from the NEP fitted to PBEsol. VASP, in r²SCAN+rVV10 without spin, then relaxed each glass's atoms at 0 K. Springs hindered gas molecules from forming while it was hot. The density is an input. So fast a quench leaves far more dangling bonds than a real film has, and the composition may really crystallise or unmix.", "remarks": ["Some of these results are doubtful; see the notes after them."], "cell": "Number 1 of 5. One cell's values scatter about the glass's.", "atoms_in_the_cell": {"B": 34, "C": 43, "Si": 21}, "structure": {"method": "A learned potential's quench, last relaxed in r²SCAN+rVV10 by our DFT code.", "cubic_cell_side_angstrom": 9.764, "positions_angstrom": {"B": [[2.63, 1.64, 5.91], [5.02, 5.72, 6.23], [5.23, 6.83, 9.56], [6.34, 1.61, 5.03], [3.67, 7.18, 5.14], [6.85, 6.36, 1.35], [9.62, 4.51, 3.94], [8.23, 2.87, 0.3], [7.95, 8.87, 1.81], [7.26, 4.44, 2.46], [5.16, 5.7, 3.52], [9.25, 7.61, 7.84], [7.85, 6.72, 3.57], [4.24, 0.66, 4.0], [5.27, 0.73, 7.12], [2.2, 0.71, 0.77], [6.86, 0.81, 0.18], [1.38, 2.7, 0.51], [2.98, 0.19, 8.0], [3.31, 3.03, 1.89], [4.45, 3.31, 7.09], [2.98, 6.92, 0.93], [7.83, 9.57, 6.59], [0.68, 9.74, 6.84], [6.34, 9.58, 2.7], [1.1, 6.4, 0.49], [4.13, 7.97, 3.0], [1.15, 7.03, 4.68], [6.57, 2.16, 8.73], [4.81, 4.81, 1.15], [9.47, 0.46, 0.3], [7.74, 6.93, 6.34], [1.74, 7.34, 6.89], [1.96, 9.11, 4.68]], "C": [[1.01, 5.45, 4.6], [3.3, 0.7, 9.45], [8.04, 9.53, 0.29], [3.22, 3.14, 6.06], [5.18, 1.94, 3.96], [2.17, 1.97, 1.67], [5.26, 8.32, 9.12], [7.68, 7.54, 4.88], [2.7, 0.77, 4.54], [1.67, 6.35, 1.79], [3.38, 8.31, 1.7], [4.83, 7.32, 6.19], [3.85, 6.59, 3.71], [4.78, 4.78, 7.52], [4.58, 3.26, 1.01], [7.63, 7.41, 2.18], [5.19, 2.11, 7.82], [2.29, 3.39, 9.08], [7.88, 8.16, 7.35], [1.84, 5.86, 7.5], [7.45, 3.43, 8.79], [6.76, 6.38, 9.56], [2.98, 3.73, 3.23], [8.2, 5.12, 3.58], [1.02, 9.43, 0.71], [4.02, 5.93, 0.28], [0.11, 2.85, 3.88], [6.36, 0.32, 6.09], [5.09, 9.06, 3.64], [5.4, 4.96, 4.87], [5.93, 5.29, 2.18], [5.83, 0.54, 1.38], [1.88, 0.95, 7.14], [9.18, 0.38, 5.99], [2.3, 7.79, 5.55], [0.73, 8.37, 7.55], [9.69, 2.08, 0.02], [0.23, 3.33, 6.77], [7.48, 2.6, 4.99], [7.52, 2.99, 1.82], [7.94, 0.17, 3.08], [7.59, 5.39, 6.69], [0.79, 8.38, 3.84]], "Si": [[1.46, 8.27, 2.12], [2.38, 5.47, 3.25], [4.3, 8.5, 7.57], [5.75, 2.24, 2.07], [4.45, 9.39, 0.63], [8.29, 2.06, 3.21], [7.15, 8.14, 9.02], [1.04, 2.37, 8.11], [7.17, 4.44, 5.07], [1.8, 2.25, 3.44], [8.84, 9.0, 4.39], [6.49, 5.02, 8.28], [0.21, 5.89, 8.61], [1.71, 8.28, 9.13], [5.99, 8.44, 5.15], [3.17, 5.07, 8.57], [4.27, 3.48, 4.53], [1.65, 4.47, 6.17], [8.72, 4.26, 7.68], [3.91, 2.4, 9.28], [9.19, 2.22, 5.55]]}}, "density": {"method": "It's an input.", "g_per_cm3": 2.63}, "pressure": {"method": "The static pressure at that density, in r²SCAN+rVV10 by our DFT code.", "known_error": "It was within 1.5 GPa of VASP's in 19 films. It depends on the quench, and isn't a prediction of a deposited film's stress.", "gpa": -2.2}, "thermal_conductivity": {"method": "Calculated by the harmonic theory of Allen and Feldman, in r²SCAN+rVV10 without spin, by our plane-wave PAW DFT code. That relaxed the cell's atoms again at its volume, to 0.003 eV/Å, and found its force constants by perturbation theory, at 500 eV and the k-point (¼, ¼, ¼). They were interpolated to 4×4×4 wavevectors, with the long-ranged forces of the Born charges. A mode's diffusivity sums its couplings to the others by the heat flux, and we gave that sum's delta function a Gaussian's standard deviation of 2.1 meV, which is four spacings of the lower half of the modes. The modes have Bose–Einstein statistics, and the structure is frozen at every temperature. Anharmonicity, the long free paths of sound waves, any electrons' heat and a film's interfaces are left out.", "known_error": "It failed its check, and can read far too low. For 17 films of silicon nitride, silicon and carbon at room temperature, it gave a median 0.7 of the measured value, and 0.4 to 1.0 for eight in ten. It told them apart no better than one constant does. Hydrogenated silicon came out at a third of the measured value, and a bulk diamond-like carbon at under a tenth. Three carbon films read 0.8 to 1.5 at room temperature, and 0.4 to 0.9 at 100 K.", "cautions": ["Some of these results are doubtful; see the notes after them."], "at_300_k_w_per_m_k": 1.47, "along_x_y_and_z_at_300_k_w_per_m_k": [1.41, 1.6, 1.41], "by_temperature_w_per_m_k": {"100 K": 0.487, "150 K": 0.822, "200 K": 1.1, "250 K": 1.31, "300 K": 1.47, "400 K": 1.7, "500 K": 1.83, "600 K": 1.92}, "notes_on_the_results": {"cautions": ["In this cell, halving or doubling the Gaussian changes the value at 300 K by 11%.", "In this cell, halving or doubling the Gaussian changes the value at 100 K by 28%."]}}, "dielectric_response": {"method": "Perturbation theory in r²SCAN+rVV10 by our DFT code, on a shifted 2×2×2 mesh, with the ions' part from the harmonic modes at Γ. One soft mode can dominate that part in a cell.", "known_error": "These weren't checked against measurements, and defect levels in a quenched cell's gap can inflate them. In 16 cells the electronic constant was a median 7% above that of a method in VASP, and the static one 11%.", "electronic_dielectric_constant": 8.43, "static_dielectric_constant": 12.4, "mean_born_charges_e": {"B": 1.57, "C": -2.52, "Si": 2.62}}, "notes_on_the_results": {"remarks": ["1 of the 6 melts ended with crystallites or stacked layers, and is left out."]}, "run_times": ["r²SCAN+rVV10 relaxation, perturbation theory with a field and Allen–Feldman sums in our DFT code (98 atoms): 446 s on 16 vCPUs (AMD EPYC)."]}